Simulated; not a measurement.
{"formula": "BaEu2PtO5", "space_group": "P-4b2", "property": "piezoelectric response", "method": {"name": "PBEsol+U (U = 8.8 eV on Eu), from the Berry phases and stresses of strained cells, the Born charges and the vibrations at Γ, at 0 K", "program": "dft", "known_error": "In our tests of r²SCAN on three crystals like wurtzite, d₃₃ was 2 to 20% from the measured one, and a soft crystal's coefficients, or those whose electrons' and atoms' parts largely cancel, can be much further off; none of those tests was on a magnet or was in PBEsol+U."}, "notes": ["HSE06, or a U, can also open a gap in a crystal that is really a metal, and an insulator's response then doesn't apply to it.", "The remaining notes are on the crystal's structure and ground state.", "r²SCAN can make the volume of a compound of divalent Eu 5% too small. It also binds trivalent Eu too weakly, by about 0.6 eV for each Eu atom beyond its usual error, in our test against measurement.", "r²SCAN can choose the wrong magnetic order in a metal."], "caution": "Some of these results are doubtful; see the notes after them.", "structure": {"cell": {"a": 6.7, "c": 5.905}, "sites": [["Ba", "2a", 0, 0, 0], ["Eu", "4h", 0.1767, 0.6767, 0.5], ["Pt", "2c", 0, 0.5, 0], ["O", "2b", 0, 0, 0.5], ["O", "8i", 0.1392, 0.3571, 0.2495]], "relaxed_in": "r²SCAN", "starting_structure": "a measured one from the Crystallography Open Database"}, "values": {"largest_longitudinal_e_C_per_m2": 0.0, "largest_longitudinal_d_pC_per_N": 0.0, "largest_shear_d_pC_per_N": 0.0, "size_of_hydrostatic_d_pC_per_N": 0.0, "largest_longitudinal_g_mV_m_per_N": 0.0, "largest_thickness_coupling_k2_percent": 0.0, "largest_shear_thickness_coupling_k2_percent": 0.0, "largest_clamped_film_e31f_C_per_m2": 0.0, "largest_harvesting_figure_GPa": 0.0, "e_C_per_m2": null, "d_pC_per_N": null}, "ground_state": {"method": "r²SCAN", "program": "dft", "energy_above_hull_meV_per_atom": 0, "magnetic_order": "ferromagnetic"}, "notes_on_the_results": {"notes": ["In r²SCAN the gap is under 0.3 eV, so the crystal was relaxed again in PBEsol+U, with a U of 8.8 eV on Eu. These results are for that crystal, and the structure that is given is the one from which it began. The new cell is 2.9% smaller, with the space group P4/mbm, and its gap on the k-mesh is 1.48 eV. Any axes, sites and symmetries in these results are that group's.", "As relaxed in PBEsol+U, the crystal isn't piezoelectric, since the crystal has an inversion centre.", "The crystal has no gap in r²SCAN, and a separate run found one of 1.62 eV in HSE06. That gap is without spin–orbit coupling, which could narrow or close it.", "The remaining notes are on the crystal's structure and ground state.", "The crystal's structure is within 0.1 Å of space group P4/mbm.", "Its Eu has a moment of about 6 μB, which marks it as trivalent, or nearly so. The real trivalent ion has no moment in its ground state, since its orbital moment, which is left out here, cancels its spin. r²SCAN also puts its one empty majority-spin 4f level at or just above the Fermi level, which closes any real gap or makes it far too narrow.", "r²SCAN puts europium's filled 4f states too high, which often closes a gap, and then makes its magnetic order unreliable. In that functional the crystal's electrons nearly fill whole bands, so the real one may well be a semiconductor."]}, "run_times": {"this_property": ["PBEsol+U single point, 4 runs (18 atoms, spin-polarised): from 16 s (24 k-points, light settings) to 44 s (36 k-points) on 4 vCPUs (AMD EPYC), summing to 98 s.", "PBEsol+U search for the lowest filling of the orbitals, 2 runs (18 atoms, 3×3×3 k-mesh, spin-polarised, light settings): 37 s to 3.0 min each on 4 vCPUs (AMD EPYC).", "PBEsol+U relaxation (18 atoms, 36 k-points, spin-polarised, 7 steps): 59 s on 4 vCPUs (AMD EPYC).", "PBEsol+U relaxation (18 atoms, 144 k-points, spin-polarised, 2 steps): 38 s on 16 vCPUs (AMD EPYC).", "PBEsol+U single point with band energies (18 atoms, 144 k-points, bands at 47 k-points, spin-polarised): 27 s on 16 vCPUs (AMD EPYC).", "PBEsol+U single point with band energies (18 atoms, 144 k-points, bands at 21 k-points, spin-polarised): 60 s on 4 vCPUs (AMD EPYC).", "Together these used 46 vCPU-minutes."]}}